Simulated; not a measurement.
{"formula": "Er2(SO4)3", "space_group": "Pbcn", "property": "effective masses", "method": {"name": "r²SCAN without spin–orbit coupling or phonons, as the bare bands' conductivity masses, averaged over each edge's carriers at 300 K", "program": "Our DFT code and BoltzTraP2 26.3.1"}, "notes": ["A carrier's mass is the harmonic mean over directions.", "The distance to the next band is the least at one k-point, among the states within 0.1 eV of the edge.", "A density-of-states mass gives the effective density of states at 300 K, and can lie under the conductivity mass where a band isn't parabolic.", "Real 4f levels, which are left out, can lie within the gap, and then take the place of a band edge.", "The remaining notes are on the crystal's structure and ground state.", "Er is calculated as trivalent, with its 4f electrons held in the core, so their moment and levels are left out. Its PAW file is pslibrary's, regenerated with an added f projector that was set by agreement with VASP.", "The gap in r²SCAN is usually too narrow, but the 4f levels that are left out, above all Pr's and Tb's, can really lie inside a wide gap, and make the real one narrower still."], "caution": "Some of these results are doubtful; see the notes after them.", "values": {"electron_mass_mₑ": 0.7, "electron_masses_by_direction_mₑ": {"along a": 0.65, "along c": 0.68, "along b": 0.79}, "electron_density_of_states_mass_mₑ": 0.66, "effective_density_of_conduction_states_at_300_K_per_cm3": 1.4e+19, "conduction_bottom_at": "Γ", "distance_to_the_next_conduction_band_eV": 0.2, "hole_mass_mₑ": 11, "hole_masses_by_direction_mₑ": {"along b": 7.8, "along c": 10, "along a": 18}, "hole_density_of_states_mass_mₑ": 7.6, "effective_density_of_valence_states_at_300_K_per_cm3": 5.2e+20, "valence_top_at": "Γ", "distance_to_the_next_valence_band_eV": 0.0}, "structure": {"cell": {"a": 12.711, "b": 9.167, "c": 9.251}, "sites": [["Er", "8d", 0.1178, 0.2506, 0.0372], ["S", "4c", 0, 0.5332, 0.25], ["S", "8d", 0.146, 0.1056, 0.3873], ["O", "8d", 0.0406, 0.1627, 0.4208], ["O", "8d", 0.0575, 0.3738, 0.8524], ["O", "8d", 0.076, 0.4411, 0.172], ["O", "8d", 0.1473, 0.0538, 0.9059], ["O", "8d", 0.1736, 0.1407, 0.2366], ["O", "8d", 0.2228, 0.1724, 0.4863]], "relaxed_in": "r²SCAN", "starting_structure": "a calculated one from the Materials Project"}, "ground_state": {"method": "r²SCAN", "program": "our DFT code", "energy_above_hull_meV_per_atom": 0, "magnetic_order_without_4f_moments": "none"}, "notes_on_the_results": {"on_the_method": {"known_error": "We have no test on bands as narrow as its holes', whose masses depend strongly on the functional, and whose real carriers often hop as small polarons."}}, "run_times": {"this_property": ["Our DFT code, r²SCAN single point with band energies, 6 runs (68 atoms, 8 k-points): from 24 s (bands at 21 k-points) to 2.8 min (bands at 320 k-points) on 16 vCPUs (AMD EPYC), summing to 8.8 min.", "BoltzTraP2, band interpolation and Boltzmann transport (68 atoms, 35 bands, 234 irreducible k-points): 11 s on 4 vCPUs (Intel Xeon).", "Together these used 2.4 vCPU-hours."]}}